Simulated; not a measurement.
{"formula": "ErCoGa", "space_group": "Pnma", "property": "phonon-limited electrical resistivity", "method": {"name": "An attempt at harmonic phonons and their coupling to each spin's electrons by linear response in PBEsol, without spin–orbit coupling", "program": "our DFT code", "known_error": "It leaves out magnons and disorder of the spins, and in our tests it gave 0.24 to 0.79 times the measured resistivities of seven magnets that are ordered at 300 K, and Fe's current a polarisation of 21%, against 77% measured in a film (arXiv:2412.20531), but no crystal in those tests has 4f moments."}, "notes": ["It's in PBEsol since we don't run r²SCAN's linear response on magnets.", "The remaining notes are on the crystal's structure and ground state.", "Er is calculated as trivalent, with its 4f electrons held in the core, so their moment and levels are left out. Its PAW file is pslibrary's, regenerated with an added f projector that was set by agreement with VASP.", "r²SCAN puts the magnetic metals Cr, Fe and Co too low in energy beside many of their compounds, so one that has been made can seem unstable, most of all where that element is among its competing phases.", "r²SCAN can give a metal moments that are too large, or that the real one lacks, and can choose the wrong order."], "structure": {"cell": {"a": 7.095, "b": 4.377, "c": 6.77}, "sites": [["Er", "4c", 0.0209, 0.25, 0.1958], ["Co", "4c", 0.3451, 0.25, 0.9303], ["Ga", "4c", 0.1954, 0.25, 0.6047]], "relaxed_in": "r²SCAN", "starting_structure": "a measured one from the Crystallography Open Database"}, "values": {"resistivity_300K_microohm_cm": null}, "ground_state": {"method": "r²SCAN", "program": "our DFT code", "energy_above_hull_meV_per_atom": 14, "magnetic_order_without_4f_moments": "antiferromagnetic"}, "notes_on_the_results": {"notes": ["No value is given. PBEsol loses its moments, so the response would be of another state than the ground state's. Either state may be the real one."]}, "run_times": {"this_property": ["Our DFT code, PBEsol single point, 2 runs (12 atoms): 43 s (480 k-points) and 58 s (48 k-points, spin-polarised) on 4 vCPUs (Intel Xeon).", "Our DFT code, PBEsol single point (12 atoms, 480 k-points, spin-polarised): 33 s on 16 vCPUs (AMD EPYC).", "Our DFT code, PBEsol relaxation (12 atoms, 180 k-points, 9 steps): 47 s on 16 vCPUs (AMD EPYC).", "Together these used 28 vCPU-minutes."]}}